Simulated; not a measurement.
{"formula": "EuAl2Se4", "space_group": "Cccm", "property": "orbital make-up of the electronic states", "method": {"name": "r²SCAN+rVV10, with Löwdin's projections of the states", "program": "our DFT code", "known_error": "In our tests on 61 crystals, our DFT code and VASP agreed within 0.05 eV on a centre and 1 point on a share nine times in ten, but another choice of orbitals often changes a share by 10 to 60% of itself, and typically moves a centre by 0.1 eV, or by 0.3 for an early metal's d and 0.7 for a metal's p."}, "notes": ["Our DFT code projects the states on free atoms' orbitals, made orthogonal by Löwdin's method, and our own script averages over energy, so counts and shares are approximate.", "A shell's centre is the mean energy of the middle 80% of its filled states, over all its element's atoms, and its marks are the means around their 10% and 90% points. Its count includes its share of the bonds, so a formally empty shell has one too.", "Energies are from the valence-band top, and states are counted down to −12 eV, or −17 for Eu 5d, Al 3p and Se 4p. A shell may have gaps between its marks, so its centre is a mean and needn't be a level. Weight in a distant band can pull a mark far out, and the centre too.", "The shares of the highest filled and the lowest empty state are means over any states that are degenerate with them. Those within 0.3 eV can differ, since a flatter band nearby can outweigh that state.", "The rest of the states lies in shells that aren't named, such as most elements' outer s, or in no orbital, as between the atoms. Most metals' empty p shells aren't projected on, so their neighbours' counts and shares take in part of that weight.", "The d shell of Eu is wide enough to take in part of the neighbours' states, so its weight in the filled states can be too high.", "These states are calculated without spin–orbit coupling, which would split Eu 4f and Se 4p.", "The remaining notes are on the crystal's structure and ground state.", "r²SCAN can make the volume of a compound of divalent Eu 5% too small.", "r²SCAN puts europium's filled 4f states too high, so the real gap may be much wider than r²SCAN's.", "r²SCAN+rVV10 can choose the wrong magnetic order, or give one to a crystal that really has none."], "caution": "The crystal's structure or ground state is in some doubt; see the notes after the results.", "values": {"filled_shells": {"Eu 5d": {"electrons_per_atom": 1.2, "centre_eV": null, "lower_mark_eV": null, "upper_mark_eV": -2.9}, "Eu 4f": {"electrons_per_atom": 7.0, "centre_eV": -0.07, "lower_mark_eV": -0.1, "upper_mark_eV": 0.0}, "Al 3p": {"electrons_per_atom": 1.6, "centre_eV": null, "lower_mark_eV": null, "upper_mark_eV": -3.5}, "Se 4p": {"electrons_per_atom": 4.6, "centre_eV": -4.07, "lower_mark_eV": -6.6, "upper_mark_eV": -2.8}}, "shares_within_0.3_eV_of_the_valence_band_top_percent": {"Eu 4f": 99, "Se 4p": 1}, "shares_within_0.3_eV_of_the_conduction_band_bottom_percent": {"Eu 5d": 60, "Se 4p": 5, "Al 3p": 5, "Eu 4f": 1, "the rest": 29}, "shares_of_the_highest_filled_state_percent": {"Eu 4f": 96, "Se 4p": 3, "Eu 5d": 1}, "shares_of_the_lowest_empty_state_percent": {"Eu 5d": 82, "Al 3p": 3, "the rest": 15}, "other_spins_edge_below_the_valence_band_top_eV": 2.25, "other_spins_edge_above_the_conduction_band_bottom_eV": 0.26, "top_and_bottom_have_opposite_spins": false}, "structure": {"cell": {"a": 6.209, "b": 10.79, "c": 10.825}, "sites": [["Eu", "4a", 0, 0, 0.25], ["Al", "8l", 0.0012, 0.2595, 0], ["Se", "8k", 0.25, 0.25, 0.1692], ["Se", "8l", 0.236, 0.9187, 0]], "relaxed_in": "r²SCAN+rVV10", "starting_structure": "a calculated one from the Materials Project"}, "ground_state": {"method": "r²SCAN+rVV10", "program": "our DFT code", "energy_above_hull_meV_per_atom": 0, "magnetic_order": "ferromagnetic", "kind_of_order_is_decided_in_this_method": false}, "notes_on_the_results": {"notes": ["Part of Eu 5d lies far down, among the s bands, which pull its lower mark down to −14.4 eV, and can pull its centre too, which comes out at −5.70 eV, so neither is given as a value.", "Part of Al 3p lies far down, among the s bands, which pull its lower mark down to −14.5 eV, and can pull its centre too, which comes out at −7.66 eV, so neither is given as a value.", "The remaining notes are on the crystal's structure and ground state.", "The magnetic order is undecided, since the lowest states are too close to rank with confidence.", "The gap depends on the order: in r²SCAN+rVV10 and on the same k-points, another state, with opposed spins and no net moment, has a gap that is 0.14 eV wider."]}, "run_times": {"this_property": ["Our DFT code, r²SCAN+rVV10 single point with density of states (14 atoms, 75 k-points, 605-point k-mesh for the density of states, spin-polarised): 54 s on 16 vCPUs (AMD EPYC)."]}}